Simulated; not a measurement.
{"formula": "BaEr2ZnO5", "space_group": "Pnma", "property": "band gap", "method": {"name": "HSE06, without phonons or spin–orbit coupling", "program": "our DFT code", "known_error": "In our tests on crystals other than halides to which it gave 4 to 6 eV, HSE06 missed 14 measured band gaps by 0.4 eV on average, nearly always too narrow, and 28 edges of absorption by as much, either way."}, "notes": ["Real 4f levels can lie within the gap, and absorb light below it.", "The remaining notes are on the crystal's structure and ground state.", "Er is calculated as trivalent, with its 4f electrons held in the core, so their moment and levels are left out. Its PAW file is pslibrary's, regenerated with an added f projector that was set by agreement with VASP."], "values": {"band_gap_eV": 4.7, "gap_type": "direct", "valence_top_at": "Γ", "conduction_bottom_at": "Γ", "least_direct_gap_eV": 4.7}, "structure": {"cell": {"a": 12.22, "b": 5.662, "c": 7}, "sites": [["Ba", "4c", 0.1007, 0.25, 0.0776], ["Er", "4c", 0.2079, 0.25, 0.6207], ["Er", "4c", 0.4255, 0.25, 0.9008], ["Zn", "4c", 0.3492, 0.25, 0.309], ["O", "4c", 0.3984, 0.25, 0.5771], ["O", "8d", 0.0658, 0.5014, 0.6645], ["O", "8d", 0.2247, 0.0002, 0.3605]], "relaxed_in": "r²SCAN", "starting_structure": "a measured one from the Crystallography Open Database"}, "ground_state": {"method": "r²SCAN", "program": "our DFT code", "energy_above_hull_meV_per_atom": 1, "band_gap_eV": 3.66, "magnetic_order_without_4f_moments": "none"}, "run_times": {"this_property": ["Our DFT code, HSE06 single point with band energies (36 atoms, 18 k-points, bands at 5 k-points): 7.1 min on 16 vCPUs (AMD EPYC)."]}}